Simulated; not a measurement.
{"formula": "Ca2MnO3", "space_group": "Immm", "property": "band gap", "method": {"name": "HSE06, without phonons or spin–orbit coupling", "program": "dft"}, "notes": ["Whether the gap is direct is judged in the zone of the magnetic cell, which is twice as large as the crystal's primitive cell and folds its bands.", "Excitations within a partly filled d shell can absorb light far below this gap.", "The remaining notes are on the crystal's structure and ground state.", "r²SCAN+U can choose the wrong magnetic order, or give one to a crystal that really has none."], "structure": {"cell": {"a": 3.298, "b": 4.71, "c": 9.873}, "sites": [["Ca", "4i", 0, 0, 0.3349], ["Mn", "2a", 0, 0, 0], ["O", "2d", 0.5, 0, 0.5], ["O", "4j", 0.5, 0, 0.1582]], "relaxed_in": "r²SCAN+U (U = 1.7 eV on Mn)", "starting_structure": "a calculated one from the Alexandria database"}, "values": {"band_gap_eV": 4.22, "gap_type": "indirect", "least_direct_gap_eV": 4.31, "sizes_of_the_largest_moments_within_atomic_spheres_μB": {"Mn": 4.32}}, "ground_state": {"method": "r²SCAN+U", "program": "dft", "energy_above_hull_meV_per_atom": 21, "band_gap_eV": 3.4, "magnetic_order": "antiferromagnetic"}, "notes_on_the_results": {"on_the_method": {"known_error": "We have no test on such salts of divalent manganese, and in our tests on ten ionic halides without moments, to which it gave 4 to 6 eV, HSE06 was 1.1 to 2.6 eV narrower than the measured band gap."}}, "run_times": {"this_property": ["HSE06 single point with band energies (12 atoms, 36 k-points, bands at 5 k-points, spin-polarised): 19 s on 16 vCPUs (AMD EPYC)."]}}